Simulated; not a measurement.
{"material": "amorphous SiO₂/largely crystalline HfO₂ with an oxide layer of 75% Gd and 25% Ra", "family": "dipole layers between amorphous silica and largely crystalline hafnia", "design": {"dopant": "Gd", "codopant": "Ra", "share": 25}, "added_cations_1e14_per_cm2": {"Gd": 5.44, "Ra": 1.81}, "method": "Learned potentials made this structure. NEP89 quenched the two films, and PET-MAD relaxed them, and then, with every mass set to 25 u, melted the middle of the stack at 5000 K, held it at 3200 K for 4.5 ps, cooled it to 1400 K in 9 ps and then to 100 K, and relaxed it. r²SCAN in VASP at 420 eV (PAW, Γ point, dipole correction) then relaxed it for up to 12 steps, towards 0.12 eV/Å. Atoms tagged 0 stayed where the potentials put them, and those tagged 2 moved as one body. A threshold shift is the vacuum step of a blank, which is the same stack with a layer of HfO₂, less this stack's. The learned potential is poor for open 4f shells, so it melted Y in place of Gd, and only the DFT relaxation tells the two apart. There Gd is trivalent, with its 4f electrons held in the core, so their levels are left out of the gap. Our DFT code has no PAW file of Eu, Gd or Yb with 4f in the core, so VASP calculated these cells. The undoped ones are our DFT code's.", "check_against_measurements": "This method missed its check: for six elements, differences between mean shifts were 0.32 V off, where 0.25 was allowed and predicting no change gives 0.44. That supports a large change's direction, and not its size. The other quantities are unchecked. Measured with Gd alone, in other stacks: about −0.35 V from a cap of unknown dose, though +0.11 V without the gate's silicon overlayer (Caraveo-Frescas et al., Applied Physics Letters, 2012). No measured shift was compared for Ra.", "limits": "There is no silicon channel, gate metal or fixed charge, and the layer was put at the interface by hand. The potentials have no explicit long-range electrostatics. PET-MAD's energies favour large dipoles more than r²SCAN's do, so it probably exaggerates differences between layers. The slab's free faces can set its gap. The melt's height is fixed by an assumed volume for each oxide, which the added thickness mostly repeats.", "note": "This is one small glass. Its step scatters from glass to glass by 0.6 to 1.2 V, depending on the layer, so only the mean of many is a prediction. A state's shares are of its weight inside VASP's PAW spheres, and another division would give other shares.", "zero_of_the_shifts": "The blank only adds HfO₂ to HfO₂, which should shift nothing, yet its vacuum step lies 0.26 ± 0.05 V from that of the stack with no layer, for an unknown cause. So the zero of these shifts is unsure by about that much, and those from the blank were mostly more negative than the measured ones.", "threshold_shift_of_all_cells_V": {"mean": -0.665, "standard_error": 0.073, "cells": 128, "mean_from_the_stack_with_no_layer": -0.4}, "r2SCAN": {"vacuum_step_hafnia_less_silica_eV": -0.497, "slab_gap_eV": 3.878, "highest_filled_state_shares": {"Si": 0.0, "O": 0.91, "Hf": 0.05, "Gd": 0.02, "Ra": 0.02}, "lowest_empty_state_shares": {"Si": 0.22, "O": 0.44, "Hf": 0.09, "Gd": 0.21, "Ra": 0.04}, "threshold_shift_V": -1.436, "largest_force_left_eV_per_angstrom": 0.093, "dopants": {"Gd": {"effective_coordination_number": 5.28, "oxygen_bond_angstrom": 2.299, "share_of_its_oxygens_on_Si": 0.42, "share_of_its_oxygens_on_Hf": 0.58}, "Ra": {"effective_coordination_number": 5.22, "oxygen_bond_angstrom": 2.829, "share_of_its_oxygens_on_Si": 0.36, "share_of_its_oxygens_on_Hf": 0.64}}, "Si_O_Si_bridges": 43, "oxygens_on_one_Si": 10, "O_O_bonds": 0}, "structure_from_the_learned_potentials": {"cell_angstrom": [10.5, 10.5, 30.0], "elements": "Si O O O O Si Si O O O Si O Si O O Si Si O Si Si O O O O O O O Si O O Si O O O O O O O Si O Si Si O O Si O Si O O O O Si O O O O Si O O O Si O O Si O O Si O O Si Si Si O Hf Hf O O O O O O O O Hf O Hf O O O O O Hf O Hf O Hf O O O O O Hf Hf O O Hf Hf O O O O O Hf Hf O O O O Hf Hf O O O O Hf Hf O O O O Hf Hf O O Hf Hf O Hf Hf O O O Hf O O O O O Gd O O Gd O Gd O O Gd O Ra Ra Gd O Gd", "tags": "0000010110110111001010101011001011000011011001010110110111100001101001002212221211111122212121211221211122121112221111221221121112222221122122111111111111111111111", "positions_angstrom": [[2.89, 8.423, 6.062], [7.888, 6.806, 6.41], [8.286, 2.009, 7.388], [9.665, 8.575, 5.914], [4.387, 8.602, 5.487], [8.103, 10.471, 11.174], [6.776, 9.222, 8.943], [4.007, 3.247, 10.186], [0.435, 5.313, 13.35], [8.072, 8.752, 8.08], [2.995, 0.444, 13.257], [0.091, 5.842, 10.677], [1.938, 3.24, 7.129], [7.276, 0.022, 9.772], [6.772, 7.676, 12.639], [9.213, 5.216, 10.124], [1.843, 8.073, 8.603], [3.144, 2.26, 6.649], [7.527, 7.603, 11.201], [1.388, 6.0, 6.604], [6.136, 2.134, 10.874], [4.971, 0.527, 5.897], [1.747, 1.45, 13.296], [1.742, 9.541, 5.705], [9.995, 3.626, 18.293], [8.966, 5.626, 8.598], [8.818, 7.257, 14.942], [10.148, 3.823, 16.609], [0.643, 9.047, 8.062], [0.4, 2.81, 6.825], [10.18, 2.118, 10.311], [2.182, 4.626, 6.366], [5.485, 5.765, 13.876], [0.814, 8.767, 15.11], [7.006, 9.18, 5.652], [5.868, 2.868, 6.341], [1.496, 6.551, 8.135], [10.315, 5.756, 6.306], [2.762, 8.16, 11.701], [6.48, 8.039, 10.026], [8.16, 8.385, 6.485], [5.914, 1.537, 12.377], [6.983, 0.218, 12.381], [10.125, 0.452, 6.434], [8.85, 5.644, 6.975], [1.21, 2.413, 10.807], [0.329, 9.528, 6.524], [2.34, 8.196, 10.131], [4.987, 1.571, 8.4], [9.357, 3.568, 10.256], [1.647, 7.177, 12.37], [9.874, 1.693, 7.406], [4.372, 1.067, 12.609], [2.679, 9.621, 12.332], [2.157, 7.042, 5.627], [4.19, 7.468, 12.096], [5.294, 7.249, 13.3], [2.266, 4.697, 11.354], [9.302, 1.069, 11.235], [5.635, 9.435, 7.817], [4.702, 1.822, 6.808], [6.578, 3.609, 8.702], [3.113, 8.473, 7.679], [1.081, 5.696, 11.936], [3.083, 0.051, 14.831], [1.97, 3.516, 8.714], [2.38, 3.449, 10.271], [10.328, 1.296, 8.891], [8.047, 4.34, 6.511], [5.424, 2.679, 9.532], [7.188, 3.207, 7.233], [5.518, 9.542, 6.203], [3.508, 2.053, 22.686], [0.008, 0.582, 24.079], [3.66, 5.16, 20.487], [7.004, 2.052, 22.69], [5.253, 4.54, 24.456], [5.259, 6.981, 24.506], [5.646, 5.612, 19.647], [5.26, 9.789, 24.452], [6.325, 0.084, 15.791], [8.723, 5.937, 20.297], [6.986, 9.073, 18.496], [3.199, 9.052, 19.38], [4.944, 3.306, 20.805], [10.412, 4.822, 20.085], [0.005, 4.58, 22.498], [0.002, 7.304, 22.693], [0.013, 9.832, 22.494], [8.806, 3.301, 20.799], [1.761, 9.787, 24.45], [5.642, 7.326, 18.428], [3.505, 4.581, 22.5], [3.694, 1.888, 19.724], [0.006, 2.055, 22.692], [7.256, 4.733, 20.452], [3.47, 6.936, 19.48], [3.506, 7.302, 22.696], [8.754, 4.54, 24.454], [8.607, 8.731, 20.86], [7.01, 7.3, 22.687], [0.396, 6.802, 14.82], [6.016, 0.294, 17.773], [0.408, 5.261, 16.299], [1.76, 1.728, 24.502], [3.509, 0.582, 24.077], [5.347, 4.071, 17.891], [8.752, 6.984, 24.513], [8.676, 3.961, 15.881], [7.863, 1.327, 17.355], [7.053, 0.979, 19.72], [3.512, 9.826, 22.495], [7.006, 5.834, 24.083], [8.754, 3.17, 22.981], [7.146, 3.662, 18.754], [4.614, 5.962, 17.204], [2.112, 8.38, 17.761], [9.899, 0.654, 19.557], [7.005, 0.584, 24.081], [8.756, 8.42, 22.978], [4.622, 8.998, 17.638], [1.754, 4.536, 24.454], [8.76, 9.793, 24.446], [1.765, 4.914, 20.732], [8.575, 2.073, 19.033], [1.756, 8.418, 22.978], [0.459, 6.197, 18.853], [5.396, 8.308, 20.626], [4.806, 2.033, 17.939], [5.254, 1.733, 24.509], [5.255, 3.172, 22.981], [5.259, 8.418, 22.979], [1.75, 6.979, 24.508], [7.007, 9.83, 22.498], [0.001, 5.832, 24.084], [6.912, 9.634, 20.47], [2.248, 0.418, 19.137], [1.757, 3.17, 22.978], [3.503, 5.832, 24.086], [7.195, 6.625, 17.428], [8.754, 1.733, 24.508], [7.007, 4.578, 22.499], [0.92, 0.429, 20.712], [3.406, 4.045, 18.775], [2.394, 6.596, 15.4], [1.706, 8.983, 20.793], [8.91, 0.379, 14.584], [4.677, 0.137, 19.737], [3.225, 8.632, 15.8], [8.095, 6.098, 10.97], [8.578, 8.893, 11.371], [7.546, 2.034, 15.316], [6.323, 2.529, 13.535], [7.488, 9.234, 14.494], [5.913, 3.796, 16.029], [5.215, 8.305, 14.514], [0.564, 0.581, 14.937], [0.377, 2.5, 16.026], [9.607, 8.293, 18.42], [3.629, 4.011, 14.403], [2.274, 6.122, 17.661], [1.889, 2.194, 20.87], [7.232, 5.65, 15.552]]}, "structure_after_r2SCAN": {"cell_angstrom": [10.5, 10.5, 30.0], "elements": "Si O O O O Si Si O O O Si O Si O O Si Si O Si Si O O O O O O O Si O O Si O O O O O O O Si O Si Si O O Si O Si O O O O Si O O O O Si O O O Si O O Si O O Si O O Si Si Si O Hf Hf O O O O O O O O Hf O Hf O O O O O Hf O Hf O Hf O O O O O Hf Hf O O Hf Hf O O O O O Hf Hf O O O O Hf Hf O O O O Hf Hf O O O O Hf Hf O O Hf Hf O Hf Hf O O O Hf O O O O O Gd O O Gd O Gd O O Gd O Ra Ra Gd O Gd", "tags": "0000010110110111001010101011001011000011011001010110110111100001101001002212221211111122212121211221211122121112221111221221121112222221122122111111111111111111111", "positions_angstrom": [[2.89, 8.423, 6.062], [7.888, 6.806, 6.41], [8.286, 2.009, 7.388], [9.665, 8.575, 5.914], [4.387, 8.602, 5.487], [8.116, 10.442, 11.171], [6.776, 9.222, 8.943], [4.019, 3.231, 10.168], [0.403, 5.24, 13.295], [8.072, 8.752, 8.08], [3.036, 0.341, 13.21], [0.138, 5.792, 10.628], [1.938, 3.24, 7.129], [7.285, 0.014, 9.766], [6.783, 7.61, 12.593], [9.239, 5.19, 10.114], [1.843, 8.073, 8.603], [3.144, 2.26, 6.649], [7.548, 7.572, 11.171], [1.388, 6.0, 6.604], [6.149, 2.11, 10.854], [4.971, 0.527, 5.897], [1.75, 1.297, 13.186], [1.742, 9.541, 5.705], [10.065, 3.387, 18.225], [8.966, 5.626, 8.598], [8.862, 7.105, 14.938], [10.19, 3.657, 16.56], [0.643, 9.047, 8.062], [0.4, 2.81, 6.825], [10.184, 2.101, 10.318], [2.182, 4.626, 6.366], [5.571, 5.6, 13.754], [0.861, 8.603, 15.076], [7.006, 9.18, 5.652], [5.868, 2.868, 6.341], [1.496, 6.551, 8.135], [10.315, 5.756, 6.306], [2.818, 8.05, 11.672], [6.495, 8.012, 9.998], [8.16, 8.385, 6.485], [5.928, 1.489, 12.347], [6.977, 0.175, 12.347], [10.125, 0.452, 6.434], [8.85, 5.644, 6.975], [1.215, 2.403, 10.795], [0.329, 9.528, 6.524], [2.357, 8.15, 10.114], [4.987, 1.571, 8.4], [9.354, 3.544, 10.237], [1.666, 7.117, 12.337], [9.874, 1.693, 7.406], [4.384, 1.036, 12.573], [2.806, 9.511, 12.286], [2.157, 7.042, 5.627], [4.224, 7.304, 12.025], [5.325, 7.089, 13.238], [2.3, 4.665, 11.354], [9.308, 1.044, 11.225], [5.635, 9.435, 7.817], [4.702, 1.822, 6.808], [6.578, 3.609, 8.702], [3.113, 8.473, 7.679], [1.094, 5.642, 11.919], [3.126, -0.05, 14.776], [1.97, 3.516, 8.714], [2.394, 3.431, 10.269], [10.328, 1.296, 8.891], [8.047, 4.34, 6.511], [5.437, 2.673, 9.532], [7.188, 3.207, 7.233], [5.518, 9.542, 6.203], [3.596, 1.784, 22.59], [0.095, 0.314, 23.983], [3.743, 4.922, 20.425], [7.091, 1.784, 22.594], [5.341, 4.271, 24.36], [5.346, 6.712, 24.411], [5.74, 5.355, 19.603], [5.347, 9.521, 24.356], [6.34, -0.099, 15.747], [8.837, 5.662, 20.233], [7.046, 8.843, 18.439], [3.286, 8.809, 19.338], [5.028, 3.038, 20.727], [10.515, 4.553, 20.022], [0.092, 4.312, 22.403], [0.09, 7.035, 22.598], [0.101, 9.563, 22.399], [8.889, 3.033, 20.718], [1.848, 9.518, 24.354], [5.713, 7.094, 18.409], [3.593, 4.312, 22.404], [3.786, 1.644, 19.67], [0.094, 1.786, 22.597], [7.364, 4.48, 20.373], [3.604, 6.704, 19.418], [3.594, 7.033, 22.6], [8.842, 4.271, 24.358], [8.679, 8.485, 20.8], [7.098, 7.031, 22.592], [0.437, 6.643, 14.818], [6.095, 0.06, 17.741], [0.42, 5.105, 16.247], [1.848, 1.46, 24.406], [3.596, 0.314, 23.981], [5.446, 3.831, 17.862], [8.84, 6.716, 24.418], [8.717, 3.788, 15.844], [7.924, 1.085, 17.299], [7.177, 0.743, 19.68], [3.6, 9.558, 22.399], [7.094, 5.565, 23.987], [8.842, 2.901, 22.885], [7.24, 3.412, 18.683], [4.75, 5.721, 17.137], [2.182, 8.129, 17.748], [10.021, 0.423, 19.447], [7.093, 0.316, 23.986], [8.843, 8.151, 22.882], [4.692, 8.772, 17.604], [1.841, 4.268, 24.359], [8.848, 9.524, 24.351], [1.862, 4.717, 20.665], [8.667, 1.821, 18.962], [1.843, 8.149, 22.882], [0.568, 5.878, 18.779], [5.488, 8.06, 20.572], [4.911, 1.797, 17.914], [5.342, 1.464, 24.413], [5.343, 2.903, 22.885], [5.347, 8.149, 22.884], [1.838, 6.71, 24.412], [7.094, 9.561, 22.402], [0.089, 5.564, 23.988], [7.001, 9.398, 20.396], [2.367, 0.177, 19.102], [1.844, 2.902, 22.883], [3.591, 5.563, 23.99], [7.287, 6.366, 17.47], [8.842, 1.464, 24.412], [7.095, 4.309, 22.404], [1.001, 0.184, 20.635], [3.506, 3.809, 18.721], [2.433, 6.423, 15.319], [1.784, 8.739, 20.713], [8.934, 0.223, 14.451], [4.791, -0.095, 19.687], [3.257, 8.484, 15.764], [8.133, 6.072, 10.961], [8.592, 8.863, 11.347], [7.569, 1.878, 15.27], [6.324, 2.498, 13.489], [7.546, 9.046, 14.474], [5.983, 3.564, 16.001], [5.215, 8.108, 14.475], [0.586, 0.428, 14.866], [0.428, 2.348, 15.958], [9.696, 7.956, 18.417], [3.79, 3.779, 14.319], [2.376, 5.874, 17.586], [1.957, 1.969, 20.795], [7.252, 5.482, 15.532]]}, "run_times": ["melt and quench of 2 cells with the learned potential PET-MAD, 64 runs (163 atoms): 2,218 to 5,334 s each on 4 vCPUs (AMD EPYC, Intel Xeon).", "r²SCAN relaxation in VASP, 128 runs (163 atoms): 1,166 to 4,806 s each on 16 vCPUs (AMD EPYC, Intel Xeon).", "HSE06 single point in VASP, 4 runs (163 atoms): 1,309 to 2,585 s each on 16 vCPUs (AMD EPYC, Intel Xeon)."]}